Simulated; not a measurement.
{"formula": "SrCu4In2", "space_group": "I4/mcm", "property": "Bader charges", "method": {"name": "r²SCAN, with Bader's analysis of the density", "program": "our DFT code", "known_error": "In our tests on over 100 crystals, our DFT code's and VASP's mean charges of an element differed by 0.01 e in the median, and by about 0.3 e at most, in perchlorates, where our DFT code's match a calculation with all the electrons."}, "notes": ["A Bader charge is not an oxidation state: in a salt it's usually smaller, and in an alloy it also counts how the atoms share the space.", "Our own script averages the atoms' charges, and gives any maximum of the density on a bond between two like atoms of a non-metal or metalloid to those atoms.", "Electrons between the atoms, as in an electride, count as an atom's unless the density has a maximum there."], "structure": {"cell": {"a": 8.083, "c": 7.945}, "sites": [["Sr", "4a", 0, 0, 0.25], ["Cu", "16l", 0.1249, 0.6249, 0.1579], ["In", "8h", 0.3282, 0.8282, 0]], "relaxed_in": "r²SCAN", "starting_structure": "a calculated one from the Alexandria database"}, "values": {"mean_charges_e": {"Sr": 1.35, "Cu": -0.33, "In": -0.02}, "mean_basin_volumes_Å3": {"Sr": 19.9, "Cu": 15.9, "In": 23.2}}, "ground_state": {"method": "r²SCAN", "program": "our DFT code", "energy_above_hull_meV_per_atom": 79, "magnetic_order": "none"}, "run_times": {"this_property": ["Our DFT code, r²SCAN single point with Bader charges (14 atoms, 7×7×7 k-mesh): 55 s on 4 vCPUs (Intel Xeon)."]}}